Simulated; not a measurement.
{"formula": "Ba3Ag2Al4", "space_group": "C2/m", "property": "electric field gradients and quadrupole couplings", "method": {"name": "r²SCAN", "program": "dft", "known_error": "In our tests on 74 crystals, 83 quadrupole couplings of various elements lay typically 10% from the measured ones, and within 25% four times in five, though small ones can be far off."}, "notes": ["The gradients are for atoms at rest. Vzz is the tensor's principal value of largest size. A coupling is the size of eQVzz/h, for the isotope's tabulated quadrupole moment Q (Stone, IAEA, INDC(NDS)-0833, 2021). A site's number counts its element's sites in the structure's order."], "caution": "Some of these results are doubtful; see the notes after them.", "structure": {"cell": {"a": 12.379, "b": 4.555, "c": 10.838, "beta": 117.71}, "sites": [["Ba", "2a", 0, 0, 0], ["Ba", "4i", 0.4348, 0, 0.3067], ["Ag", "4i", 0.2823, 0, 0.7055], ["Al", "4i", 0.2033, 0, 0.4289], ["Al", "4i", 0.2615, 0, 0.9428]], "relaxed_in": "r²SCAN", "starting_structure": "a calculated one from the Alexandria database"}, "values": {"sites": {"Ba1": {"Vzz_1e21_V_per_m2": -9.89, "asymmetry": 0.21, "isotope": "137Ba", "quadrupole_coupling_size_MHz": 56.4, "highest_NQR_line_MHz": 28.4}, "Ba2": {"Vzz_1e21_V_per_m2": 9.69, "asymmetry": 0.81, "isotope": "137Ba", "quadrupole_coupling_size_MHz": 55.3, "highest_NQR_line_MHz": 30.5}, "Ag": {"Vzz_1e21_V_per_m2": 12.3, "asymmetry": 0.85}, "Al1": {"Vzz_1e21_V_per_m2": 2.1, "asymmetry": 0.57, "Vzz_axis": "at 78° to its shortest bond (to Al)", "isotope": "27Al", "quadrupole_coupling_size_MHz": 7.44, "highest_NQR_line_MHz": 2.11}, "Al2": {"Vzz_1e21_V_per_m2": 1.77, "asymmetry": 0.16, "Vzz_axis": "at 88° to its shortest bond (to Al)", "isotope": "27Al", "quadrupole_coupling_size_MHz": 6.26, "highest_NQR_line_MHz": 1.87}}}, "ground_state": {"method": "r²SCAN", "program": "dft", "energy_above_hull_meV_per_atom": 64, "magnetic_order": "none"}, "notes_on_the_results": {"notes": ["By Löwdin's projections, Al1's p orbital along the axis of Vzz holds 0.77 electrons, and the two across it 0.85 each on average; Al2's p orbital along the axis of Vzz holds 0.76 electrons, and the two across it 0.81 each on average. These counts move charge from anions to cations, so they compare only between sites with like neighbours, and to about 0.03 electron. In our tests an imbalance of under 0.2 electron followed the gradient poorly.", "At Ba1, Ba2 and Ag, a coarser mesh of k-points may change the gradient by up to a quarter, or by 0.04 × 10²¹ V/m² where it is small.", "Where the asymmetry is near 1, Vzz's sign and axis say little."]}, "run_times": {"this_property": ["r²SCAN single point with electric field gradients, 2 runs (9 atoms): 18 s (800 k-points) and 26 s (1,512 k-points) on 16 vCPUs (AMD EPYC).", "r²SCAN single point (9 atoms, 384 k-points): 13 s on 16 vCPUs (AMD EPYC).", "Together these used 15 vCPU-minutes."]}}